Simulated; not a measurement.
{"formula": "DyCl3", "space_group": "Cmcm", "property": "dielectric response", "method": {"name": "r²SCAN perturbation theory for the field, and r²SCAN+rVV10 finite displacements for the vibrations, at 0 K", "program": "our DFT code", "known_error": "In our tests against measurements, in r²SCAN, electronic permittivities of main-group and closed-shell compounds were typically 4% too high (65 crystals), and static ones under 20 were 4% off (85, mostly measured at room temperature), but no tested crystal had 4f in the core without being an oxide."}, "notes": ["The indices and the reflectance, at normal incidence, hold well below the gap and above the vibrations, and the polarisability is by Clausius and Mossotti's relation. A single permittivity is a mean over directions, and the single index and the reflectance follow from the mean electronic permittivity. The principal indices are listed lowest first, and the birefringence is their spread.", "Tensors have x along a and y in the plane of a and b, and a Born tensor is that of the atom at its site's listed position, with a row for each direction of the field. An element's sites are numbered in the structure's order.", "The listed frequencies are harmonic, at Γ and transverse, with each degenerate set given once. Stability away from Γ wasn't calculated.", "The remaining notes are on the crystal's structure and ground state.", "Dy is calculated as trivalent, with its 4f electrons held in the core, so their moment and levels are left out. Its PAW file is pslibrary's, regenerated with an added f projector that was set by agreement with VASP.", "The gap in r²SCAN+rVV10 is usually too narrow, but the 4f levels that are left out, above all Pr's and Tb's, can really lie inside a wide gap, and make the real one narrower still."], "structure": {"cell": {"a": 3.781, "b": 11.759, "c": 8.444}, "sites": [["Dy", "4c", 0, 0.2427, 0.25], ["Cl", "4c", 0, 0.5848, 0.25], ["Cl", "8f", 0, 0.1477, 0.5664]], "relaxed_in": "r²SCAN+rVV10", "starting_structure": "a measured one from the Crystallography Open Database"}, "values": {"static_permittivity": 7.97, "electronic_permittivity": 3.59, "ionic_permittivity": 4.38, "refractive_index": 1.89, "principal_refractive_indices": [1.778, 1.935, 1.963], "birefringence": 0.186, "reflectance_below_the_gap": 0.095, "electronic_polarisability_Å3_per_formula_unit": 10.4, "static_permittivity_tensor": [[9.62, 0, 0], [0, 4.31, 0], [0, 0, 9.97]], "electronic_permittivity_tensor": [[3.85, 0, 0], [0, 3.16, 0], [0, 0, 3.74]], "born_charges_e": [{"site": "Dy", "mean": 3.6, "tensor": [[4.43, 0, 0], [0, 2.57, 0], [0, 0, 3.78]]}, {"site": "Cl1", "mean": -1.19, "tensor": [[-1.73, 0, 0], [0, -1.22, 0], [0, 0, -0.62]]}, {"site": "Cl2", "mean": -1.2, "tensor": [[-1.35, 0, 0], [0, -0.68, -0.12], [0, -0.09, -1.58]]}], "infrared_active_frequencies_cm-1": [120, 133, 164, 190, 206, 224, 249, 283], "permittivity_that_each_adds": [1.26, 0.53, 1.77, 0.18, 0.16, 0.29, 0.21, 0.0], "other_optical_frequencies_cm-1": [65, 77, 100, 130, 141, 185, 194, 197, 213, 214, 237, 261, 265], "highest_polar_longitudinal_frequency_cm-1": 284}, "ground_state": {"method": "r²SCAN+rVV10", "program": "our DFT code", "energy_above_hull_meV_per_atom": 0, "magnetic_order_without_4f_moments": "none"}, "notes_on_the_results": {"notes": ["Light that passes straight through the layers has indices of 1.935 and 1.963, which differ by 0.029.", "For a field straight across the layers the static permittivity is 4.31. Of the 4.38 that the ions add to the mean permittivity, 1.77 comes from the vibration at 164 cm⁻¹ (kinetic energy 63% Cl and 37% Dy), 1.26 from that at 120 cm⁻¹ (82% Cl and 18% Dy) and 0.53 from that at 133 cm⁻¹ (83% Cl and 17% Dy). The polar vibrations' mean frequency, weighted by what each adds and taken over inverse squares, is 148 cm⁻¹.", "The lowest optical vibration's kinetic energy is 81% Dy and 19% Cl, and the highest one's 100% Cl.", "The structure's symmetry forbids piezoelectricity."]}, "run_times": {"this_property": ["Our DFT code, r²SCAN+rVV10 finite-difference Γ-point phonons with their ground state (8 atoms, 48 k-points): 97 s on 16 vCPUs (AMD EPYC).", "Our DFT code, r²SCAN DFPT permittivity and Born charges with their ground state (8 atoms, 48 k-points, 48-point k-mesh for the field's response in a reduced basis, 240-point k-mesh for the sum of the electric susceptibility): 3.4 min on 4 vCPUs (Intel Xeon Platinum 8259CL).", "Together these used 40 vCPU-minutes."]}}